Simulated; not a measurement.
{"formula": "Cs3Te22", "space_group": "I4/m", "property": "relaxed structure and formation energy", "method": {"name": "r²SCAN+rVV10", "program": "dft"}, "notes": ["A learned potential took the relaxation's first steps, and DFT finished it. No distortion of lower symmetry was looked for, except any that an order of spins or orbitals brings, so the crystal may be unstable against one.", "The values with spin–orbit coupling rest on a further run, with no atom moved. All the others leave it out.", "The hull is built from a list of measured and predicted phases of these elements, in the same method. Most of those were relaxed by a learned potential and then loosely by DFT, which in a few left the potential's cell as it was.", "The states at the Fermi level are averaged over about 0.1 eV.", "A label such as Cs1 counts that element's sites, in the structure's order.", "The formation energy is relative to bcc Cs and trigonal Te.", "Our list of phases has no other structure of this formula, so none was compared."], "structure": {"cell": {"a": 9.53, "c": 20.587}, "sites": [["Cs", "2a", 0, 0, 0], ["Cs", "4e", 0, 0, 0.3251], ["Te", "4c", 0, 0.5, 0], ["Te", "8h", 0.3062, 0.3967, 0], ["Te", "16i", 0.1025, 0.2994, 0.1923], ["Te", "16i", 0.1387, 0.7125, 0.1158]], "relaxed_in": "r²SCAN+rVV10", "before_relaxation": {"source": "a calculated one from the Materials Project", "space_group": "I4/m", "cell": {"a": 9.639, "c": 21.026}, "sites": [["Cs", "2a", 0, 0, 0], ["Cs", "4e", 0, 0, 0.3254], ["Te", "4c", 0, 0.5, 0], ["Te", "8h", 0.3066, 0.4003, 0], ["Te", "16i", 0.1005, 0.2974, 0.1904], ["Te", "16i", 0.1388, 0.7146, 0.1165]]}}, "values": {"formation_energy_eV_per_atom": -0.277, "energy_above_hull_meV_per_atom": 12, "cohesive_energy_eV_per_atom": 2.57, "band_gap_eV": 0.0, "states_at_fermi_level_per_eV_per_atom": 0.25, "unenhanced_sommerfeld_coefficient_mJ_per_K2_per_mol_of_atoms": 0.59, "density_g_per_cm3": 5.69, "volume_Å3_per_atom": 37.39, "magnetic_order": "none", "formation_energy_with_spin_orbit_eV_per_atom": -0.277, "band_gap_with_spin_orbit_eV": 0.0, "states_at_fermi_level_with_spin_orbit_per_eV_per_atom": 0.28, "dimensions_of_bonding": 3, "is_polar": false, "nearest_neighbours_Å": {"Te–Te": 2.79, "Cs–Te": 3.86}, "neighbours": {"Cs1": "8 Te at 3.86 Å [CsTe₈ cube]", "Cs2": "16 Te at 4.07 to 4.26 Å", "Te1": "6 Te (2 at 3.08 and 4 at 3.40 Å)", "Te2": "5 Te (2 at 2.96, 1 at 3.08 and 2 at 3.43 Å) and 2 Cs at 4.16 Å", "Te3": "2 Te at 2.79 and 2.82 Å (100° apart) and 2 Cs at 4.07 and 4.26 Å", "Te4": "4 Te (2 at 2.79 to 2.82 and 2 at 3.40 to 3.43 Å, the nearest two 99° apart) and 2 Cs at 3.86 and 4.18 Å"}, "lowest_mixture_of_other_formulas": [{"formula": "Te", "share_of_atoms": 0.58}, {"formula": "Cs2Te5", "space_group": "Cmcm", "share_of_atoms": 0.42, "formation_energy_eV_per_atom": -0.686, "structure_is_from": "the Materials Project"}], "energy_above_that_mixture_meV_per_atom": 12}, "notes_on_the_results": {"notes": ["The relaxed crystal is itself among the listed phases, one from the Materials Project, and the Materials Project or the COD lists a sample in its space group.", "No moments survive from a start with parallel spins."], "on_the_method": {"known_error": "On compounds with a large volume per atom in our tests, it missed measured formation enthalpies by 0.06 eV per atom and volumes by 1.7% on average. Its competing phases and elements may have used any of our builds. Put on one zero, their energies agreed within 0.13 meV per atom in nine of ten, but about one magnetic run in fifty ended in another state."}}, "run_times": {"relaxation_and_ground_state": ["The learned potential PET-MAD, first guess at the structure, which DFT may not use (25 atoms): 13 s on 4 vCPUs (Intel Xeon).", "r²SCAN+rVV10 single point, 3 runs (25 atoms): from 9 s (36 k-points, light settings) to 21 s (16 k-points, spin-polarised) on 16 vCPUs (AMD EPYC), summing to 48 s.", "r²SCAN+rVV10 relaxation, 2 runs (25 atoms): 25 s (128 k-points, 2 steps) and 64 s (4×4×4 k-mesh, 9 steps) on 16 vCPUs (AMD EPYC).", "r²SCAN+rVV10 single point with band energies (25 atoms, 4×4×4 k-mesh, bands at 62 k-points): 41 s on 16 vCPUs (AMD EPYC).", "r²SCAN+rVV10 single point with density of states (25 atoms, 3×3×3 k-mesh, 6×6×6 k-mesh for the density of states): 25 s on 16 vCPUs (AMD EPYC).", "r²SCAN+rVV10+SOC single point with density of states (25 atoms, 3×3×3 k-mesh, 6×6×6 k-mesh for the density of states): 68 s on 16 vCPUs (AMD EPYC).", "Together these used 73 vCPU-minutes."]}}